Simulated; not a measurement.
{"material": "amorphous Ge₀.₈Al₀.₂O₁.₉ on 4H-SiC", "family": "amorphous insulators on GaN and silicon carbide", "design": {"channel": "4H-SiC", "host": "Ge", "guest": "Al", "share": 0.2, "nitrogen": 0}, "what": "one cell of amorphous Ge₀.₈Al₀.₂O₁.₉", "formula": "Al8Ge32O76", "method": "Quenched from the melt with the learned potential PET-MAD, which also gave the vibrations, and relaxed with its cell in r²SCAN (our DFT code). The gap with vibrations is from one snapshot, so its difference from the gap at rest is noisy. A gap is at Γ. It passes over one filled level for every 20 anions, and up to as many empty ones that are spread over fewer than ten atoms. The optical permittivity is from r²SCAN in VASP.", "check_against_measurements": {"summary": "Barriers for holes were compared with 18 photoemission values from three groups, mostly of simple oxides on GaN. A change of insulator within one group's values was 0.63 eV off, against 1.03 eV for predicting no change, but among the metal oxides alone it was hardly better than predicting no change. Barriers for electrons failed the same check (1.6 eV off, no better than no change), and oxynitrides, the interface's own dipole and the other properties are unchecked.", "properties": {"barrier for holes": {"bar": "missed, with an error in a change of 0.63 eV, where 0.5 was allowed and predicting no change gives 1.03", "least_change_taken_as_resolved": "0.65 eV"}}, "failed": {"barrier for electrons": "an error in a change of 1.63 eV, against a bar of 0.50 and 1.60 for predicting no change"}}, "known_limit": "Against 12 measured cases on GaN and SiC, ten of this method's conduction edges were within about 0.8 eV, as often high as low. MgO's was about 3 eV too low, and that of an oxide of Al and Ti 1.5 eV too high. So a change in the barrier for electrons between insulators was no better than predicting none.", "caveats": ["By our own rule, a cell is partly crystallised if its cations' strongest Bragg peak is over half a perfect crystal's. Glassy ones have 0.15 to 0.4 of it, and some lie between.", "The hybrid's gaps of these glasses can miss those of real films by about 2 eV either way. Silica's is 9.9 eV against a measured 8.9 (Afanas'ev and Stesmans, 2000), and MgO's barriers on GaN are 2.3 eV for holes and 0.1 for electrons, against a measured 1.2 and 2.8 (Supardan and colleagues, 2019)."], "quench_ps": 14.4, "partly_crystallised": false, "density_g_cm3": 3.572, "optical_permittivity_zz": 2.627, "gap_ev": {"r2scan": 3.361, "hse06": 4.538, "dielectric_dependent_pbe0": 6.668, "dielectric_dependent_pbe0_with_vibrations": 6.222}, "cations": {"Al": {"anions_around": 4.125, "median_bond_angstrom": 1.745}, "Ge": {"anions_around": 4.156, "median_bond_angstrom": 1.75}}, "largest_force_left_ev_angstrom": 0.044, "structure_from_learned_potential": {"lattice_angstrom": [[12.16, 0.0, 0.0], [0.0, 12.16, 0.0], [0.0, 0.0, 12.16]], "sites_fractional": [["O", 0.3385, 0.4074, 0.3283], ["O", 0.9298, 0.1509, 0.2856], ["O", 0.681, 0.6581, 0.6759], ["O", 0.9819, 0.5803, 0.3415], ["Ge", 0.6137, 0.3832, 0.6088], ["O", 0.3412, 0.2437, 0.159], ["O", 0.1752, 0.9079, 0.7273], ["Ge", 0.8238, 0.1139, 0.9981], ["Ge", 0.6958, 0.4112, 0.2388], ["Ge", 0.0015, 0.6673, 0.7728], ["O", 0.9804, 0.0127, 0.8168], ["Al", 0.9423, 0.6862, 0.0411], ["Ge", 0.1775, 0.9005, 0.2681], ["O", 0.5971, 0.0398, 0.56], ["Ge", 0.9615, 0.904, 0.1327], ["O", 0.1976, 0.3996, 0.0889], ["Ge", 0.2656, 0.6289, 0.752], ["Ge", 0.7015, 0.5856, 0.0326], ["Ge", 0.4232, 0.8763, 0.332], ["Ge", 0.2873, 0.742, 0.518], ["O", 0.1729, 0.7544, 0.2819], ["O", 0.7569, 0.0149, 0.927], ["O", 0.5015, 0.0864, 0.1608], ["O", 0.4647, 0.208, 0.3791], ["Ge", 0.8784, 0.0776, 0.5692], ["Ge", 0.2594, 0.5225, 0.3815], ["O", 0.6623, 0.4514, 0.0914], ["O", 0.8158, 0.6442, 0.4982], ["O", 0.7372, 0.5241, 0.3155], ["O", 0.0357, 0.3511, 0.3374], ["O", 0.5594, 0.4526, 0.7195], ["Al", 0.8772, 0.3389, 0.612], ["O", 0.3767, 0.8402, 0.4623], ["O", 0.486, 0.4855, 0.9261], ["O", 0.9978, 0.683, 0.9118], ["O", 0.8575, 0.9474, 0.2391], ["Ge", 0.0592, 0.4315, 0.0685], ["Ge", 0.6506, 0.6846, 0.8138], ["O", 0.9707, 0.7948, 0.7082], ["O", 0.1837, 0.0034, 0.9343], ["O", 0.69, 0.8613, 0.4016], ["O", 0.6757, 0.097, 0.3258], ["O", 0.3342, 0.6276, 0.4368], ["O", 0.6526, 0.8691, 0.085], ["O", 0.9601, 0.0516, 0.0369], ["Ge", 0.4055, 0.7725, 0.8973], ["O", 0.6773, 0.2534, 0.6205], ["O", 0.9946, 0.7535, 0.1652], ["O", 0.9743, 0.3345, 0.1244], ["O", 0.4261, 0.7974, 0.0366], ["O", 0.9393, 0.4432, 0.532], ["O", 0.3168, 0.9308, 0.2501], ["Ge", 0.3098, 0.3817, 0.1749], ["Ge", 0.835, 0.6161, 0.3599], ["O", 0.5338, 0.4051, 0.495], ["O", 0.1851, 0.5443, 0.2606], ["Ge", 0.5446, 0.7842, 0.1173], ["O", 0.9992, 0.9825, 0.5877], ["O", 0.946, 0.8242, 0.4269], ["O", 0.9063, 0.2133, 0.5452], ["O", 0.7529, 0.4412, 0.6085], ["Al", 0.5224, 0.1133, 0.2962], ["Ge", 0.8051, 0.0965, 0.2539], ["O", 0.8294, 0.6087, 0.0807], ["Al", 0.7449, 0.8813, 0.9754], ["O", 0.3181, 0.0941, 0.7474], ["O", 0.7241, 0.7914, 0.8688], ["O", 0.0432, 0.5742, 0.1071], ["O", 0.329, 0.7097, 0.6508], ["O", 0.7937, 0.3141, 0.2616], ["O", 0.3989, 0.1174, 0.9522], ["O", 0.5092, 0.7046, 0.8238], ["O", 0.4121, 0.4717, 0.1304], ["O", 0.3255, 0.4992, 0.7489], ["Ge", 0.4392, 0.1759, 0.0719], ["Ge", 0.793, 0.584, 0.6258], ["Ge", 0.6559, 0.9952, 0.4395], ["Ge", 0.8276, 0.8537, 0.359], ["O", 0.0713, 0.2099, 0.8995], ["O", 0.8979, 0.581, 0.7217], ["Al", 0.4791, 0.3459, 0.3774], ["Ge", 0.0337, 0.9212, 0.7217], ["O", 0.127, 0.9665, 0.3825], ["Al", 0.0622, 0.886, 0.4793], ["O", 0.6951, 0.5692, 0.8913], ["Ge", 0.5172, 0.4191, 0.0481], ["O", 0.4988, 0.7826, 0.2543], ["O", 0.0972, 0.9457, 0.1549], ["O", 0.5876, 0.6481, 0.0912], ["Al", 0.4286, 0.1572, 0.8161], ["Ge", 0.4407, 0.4309, 0.7995], ["O", 0.5637, 0.3748, 0.2652], ["Ge", 0.0833, 0.6493, 0.234], ["O", 0.8138, 0.015, 0.4546], ["O", 0.1623, 0.4852, 0.4806], ["O", 0.3817, 0.8994, 0.8374], ["O", 0.7566, 0.1276, 0.1237], ["O", 0.2872, 0.6914, 0.8803], ["O", 0.5358, 0.2797, 0.0356], ["O", 0.882, 0.8402, 0.0288], ["Ge", 0.2678, 0.9819, 0.8138], ["O", 0.8448, 0.2398, 0.9362], ["O", 0.41, 0.2961, 0.8007], ["O", 0.1255, 0.6126, 0.7261], ["Ge", 0.6518, 0.1174, 0.67], ["Ge", 0.0591, 0.0703, 0.9252], ["Al", 0.9374, 0.2914, 0.2542], ["O", 0.1512, 0.7824, 0.5223], ["O", 0.5145, 0.9847, 0.3667], ["O", 0.8086, 0.7314, 0.2827], ["Ge", 0.032, 0.4555, 0.4291], ["O", 0.0157, 0.4269, 0.9305], ["O", 0.5629, 0.1182, 0.7762], ["O", 0.788, 0.0642, 0.6817], ["O", 0.9237, 0.3289, 0.7441], ["Ge", 0.9617, 0.3036, 0.8759]]}, "structure_after_r2scan": {"lattice_angstrom": [[11.721, 0.398, 0.03], [0.398, 12.371, 0.002], [0.03, 0.002, 12.055]], "sites_fractional": [["O", 0.3452, 0.4055, 0.3198], ["O", 0.9502, 0.1496, 0.2836], ["O", 0.6676, 0.6644, 0.6707], ["O", 0.9847, 0.5779, 0.336], ["Ge", 0.6092, 0.3927, 0.6005], ["O", 0.3367, 0.2385, 0.1623], ["O", 0.1879, 0.9144, 0.7239], ["Ge", 0.8072, 0.1153, 0.0102], ["Ge", 0.7156, 0.404, 0.2315], ["Ge", 0.9984, 0.6763, 0.7659], ["O", 0.9812, 0.0217, 0.813], ["Al", 0.9351, 0.6894, 0.0366], ["Ge", 0.1789, 0.8894, 0.263], ["O", 0.5942, 0.0606, 0.5579], ["Ge", 0.9612, 0.9031, 0.1229], ["O", 0.1578, 0.3682, 0.1139], ["Ge", 0.268, 0.6341, 0.7623], ["Ge", 0.7012, 0.5716, 0.0267], ["Ge", 0.433, 0.8673, 0.3419], ["Ge", 0.3036, 0.7322, 0.5224], ["O", 0.1736, 0.7466, 0.2834], ["O", 0.732, 0.0201, 0.9489], ["O", 0.4893, 0.0647, 0.1516], ["O", 0.4784, 0.2115, 0.3596], ["Ge", 0.8887, 0.0918, 0.5607], ["Ge", 0.2728, 0.527, 0.3735], ["O", 0.687, 0.4336, 0.082], ["O", 0.8016, 0.6422, 0.486], ["O", 0.7376, 0.5257, 0.2964], ["O", 0.051, 0.3457, 0.3484], ["O", 0.5386, 0.4707, 0.7008], ["Al", 0.8831, 0.3473, 0.6121], ["O", 0.3951, 0.8291, 0.4748], ["O", 0.5319, 0.4509, 0.93], ["O", 0.9935, 0.6802, 0.9063], ["O", 0.8623, 0.9469, 0.2398], ["Ge", 0.0257, 0.4351, 0.0843], ["Ge", 0.6487, 0.6928, 0.8121], ["O", 0.9728, 0.808, 0.7089], ["O", 0.1889, 0.0036, 0.9341], ["O", 0.7048, 0.8712, 0.4255], ["O", 0.6704, 0.0829, 0.3146], ["O", 0.3505, 0.6266, 0.4264], ["O", 0.6442, 0.8445, 0.0774], ["O", 0.953, 0.0438, 0.0367], ["Ge", 0.3967, 0.7795, 0.9083], ["O", 0.6748, 0.264, 0.6275], ["O", 0.9921, 0.7543, 0.1606], ["O", 0.9214, 0.3782, 0.1641], ["O", 0.4092, 0.788, 0.0519], ["O", 0.9493, 0.4487, 0.537], ["O", 0.3223, 0.9158, 0.2545], ["Ge", 0.2927, 0.3747, 0.171], ["Ge", 0.8301, 0.6138, 0.3482], ["O", 0.5447, 0.4063, 0.4737], ["O", 0.1972, 0.5432, 0.2491], ["Ge", 0.5398, 0.7647, 0.1217], ["O", 0.006, 0.9855, 0.5822], ["O", 0.9505, 0.8169, 0.4288], ["O", 0.9187, 0.224, 0.5428], ["O", 0.7512, 0.4475, 0.6047], ["Al", 0.5161, 0.1009, 0.2846], ["Ge", 0.818, 0.0979, 0.2748], ["O", 0.8249, 0.6128, 0.0794], ["Al", 0.7329, 0.8814, 0.9705], ["O", 0.3189, 0.0987, 0.7408], ["O", 0.7142, 0.8063, 0.8517], ["O", 0.0426, 0.5763, 0.1017], ["O", 0.3474, 0.6832, 0.6514], ["O", 0.7874, 0.3049, 0.3104], ["O", 0.3848, 0.1356, 0.9446], ["O", 0.5035, 0.6951, 0.8452], ["O", 0.3874, 0.4511, 0.0977], ["O", 0.3223, 0.5092, 0.8087], ["Ge", 0.4359, 0.1694, 0.0698], ["Ge", 0.7856, 0.5887, 0.6175], ["Ge", 0.6544, 0.005, 0.4403], ["Ge", 0.8323, 0.8474, 0.3524], ["O", 0.0618, 0.2087, 0.9143], ["O", 0.8969, 0.5957, 0.7094], ["Al", 0.4896, 0.3453, 0.3579], ["Ge", 0.0404, 0.9271, 0.7196], ["O", 0.1192, 0.9594, 0.3738], ["Al", 0.066, 0.882, 0.4773], ["O", 0.7105, 0.5783, 0.8834], ["Ge", 0.5287, 0.3972, 0.0659], ["O", 0.5167, 0.7724, 0.2655], ["O", 0.1039, 0.9317, 0.1423], ["O", 0.5787, 0.6267, 0.0941], ["Al", 0.4259, 0.1665, 0.8095], ["Ge", 0.4507, 0.4305, 0.8107], ["O", 0.5663, 0.3878, 0.237], ["Ge", 0.0859, 0.6489, 0.2269], ["O", 0.8216, 0.0449, 0.44], ["O", 0.1734, 0.4976, 0.4757], ["O", 0.3969, 0.9066, 0.8473], ["O", 0.7667, 0.1472, 0.1442], ["O", 0.268, 0.7231, 0.8761], ["O", 0.5475, 0.258, 0.0494], ["O", 0.8772, 0.8415, 0.0214], ["Ge", 0.2769, 0.9891, 0.8116], ["O", 0.8257, 0.2331, 0.9361], ["O", 0.4174, 0.3025, 0.7803], ["O", 0.129, 0.6189, 0.7183], ["Ge", 0.6536, 0.1292, 0.6698], ["Ge", 0.0559, 0.0701, 0.9277], ["Al", 0.9386, 0.2904, 0.2799], ["O", 0.1638, 0.7833, 0.5272], ["O", 0.509, 0.9832, 0.3717], ["O", 0.8013, 0.7333, 0.2765], ["Ge", 0.0424, 0.4578, 0.4301], ["O", 0.9803, 0.4199, 0.9479], ["O", 0.5674, 0.1177, 0.7804], ["O", 0.7963, 0.0724, 0.6726], ["O", 0.9166, 0.3305, 0.7488], ["Ge", 0.9435, 0.3, 0.8833]]}, "run_times": ["r²SCAN and HSE06 on the channel's crystal in our DFT code (8 atoms): 8 s on 16 vCPUs (Intel Xeon).", "melt, quench and vibrations of the glass with PET-MAD, 6 runs (116 atoms): 2,200 to 2,791 s each on 4 vCPUs (AMD EPYC).", "r²SCAN relaxation of the glass in our DFT code, 6 runs (116 atoms): 243 to 450 s each on 16 vCPUs (Intel Xeon).", "levels of the glass in our DFT code, once with HSE06 and twice with dielectric-dependent PBE0, 6 runs (116 atoms): 543 to 1,738 s each on 16 vCPUs (Intel Xeon).", "melt and quench of the insulator on the channel with PET-MAD, 10 runs (296 atoms): 843 to 3,537 s each on 16 vCPUs (AMD EPYC, Intel Xeon).", "r²SCAN relaxation of the stack in our DFT code, 10 runs (392 atoms): 202 to 500 s each on 16 vCPUs (Intel Xeon)."]}